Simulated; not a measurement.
{"formula": "Na2HoTmSe4", "space_group": "P2/m", "property": "band gap", "method": {"name": "HSE06, without phonons or spin–orbit coupling", "program": "our DFT code", "known_error": "In our tests on six semiconductors with 4f electrons in the core, HSE06's gap was narrower than the measured one, mostly an edge of absorption, by 0.35 eV on average and by up to 0.6."}, "notes": ["Real 4f levels can lie within the gap, and absorb light below it.", "Coordinates of k are in the reciprocal axes of the conventional cell.", "The remaining notes are on the crystal's structure and ground state.", "Ho and Tm are calculated as trivalent, with their 4f electrons held in the core, so those moments and levels are left out. Their PAW files are pslibrary's, regenerated with an added f projector that was set by agreement with VASP.", "Tm's empty 4f level may really lie below the conduction band, and narrow the gap."], "structure": {"cell": {"a": 7.044, "b": 4.067, "c": 7.249, "beta": 108.9}, "sites": [["Na", "1a", 0, 0, 0], ["Na", "1e", 0.5, 0.5, 0], ["Ho", "1f", 0, 0.5, 0.5], ["Tm", "1g", 0.5, 0, 0.5], ["Se", "2m", 0.2456, 0, 0.7312], ["Se", "2n", 0.2585, 0.5, 0.2698]], "relaxed_in": "r²SCAN+rVV10", "starting_structure": "a calculated one from the Alexandria database"}, "values": {"band_gap_eV": 2.66, "gap_type": "direct", "valence_top_at": "Γ", "conduction_bottom_at": "Γ", "least_direct_gap_eV": 2.66}, "ground_state": {"method": "r²SCAN+rVV10", "program": "our DFT code", "energy_above_hull_meV_per_atom": 0, "band_gap_eV": 2.22, "magnetic_order_without_4f_moments": "none"}, "notes_on_the_results": {"notes": ["The conduction bands are as low at the zone-boundary point k = (0.5, 0.5, −0.5), to within 0.01 eV."]}, "run_times": {"this_property": ["Our DFT code, HSE06 single point with band energies (8 atoms, 54 k-points, bands at 3 k-points): 77 s on 16 vCPUs (Intel Xeon)."]}}